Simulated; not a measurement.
{"formula": "MnPtO4", "space_group": "P2_1/c", "property": "refractive index and optical absorption", "method": {"name": "r²SCAN+U by independent particles, moved to HSE06's gap, without excitons, local fields, phonons or spin–orbit coupling", "program": "dft", "known_error": "We have no test on magnets, and in our tests on 54 other crystals with direct gaps over 1.2 eV, it missed the refractive index measured below the gap by 3% on average."}, "notes": ["Spin–orbit coupling, which is left out, narrows the band gap by an estimated 0.09 eV, and may move the onsets by as much.", "HSE06 can hold up moments and open a false gap in a compound that is really a metal, as many with one d electron or a mixed valence are.", "The onsets share the error of HSE06's gap. In our tests on 44 magnetic insulators of 3d metals, HSE06 missed the measured gap, mostly an edge of absorption, by 0.7 eV on average, and was usually too wide.", "Coordinates of k are in the reciprocal axes of the conventional cell.", "The remaining notes are on the crystal's structure and ground state.", "In our tests on oxides, the gap in r²SCAN with a U missed measured ones by 0.5 eV on average, and was about as often too wide as too narrow.", "r²SCAN+U can choose the wrong magnetic order, or give one to a crystal that really has none."], "caution": "Some of these results are doubtful; see the notes after them.", "structure": {"cell": {"a": 5.301, "b": 4.554, "c": 5.313, "beta": 110.84}, "sites": [["Mn", "2a", 0, 0, 0], ["Pt", "2d", 0.5, 0, 0.5], ["O", "4e", 0.1307, 0.1807, 0.3439], ["O", "4e", 0.3518, 0.6549, 0.6247]], "relaxed_in": "r²SCAN+U (U = 1.7 eV on Mn)", "starting_structure": "a calculated one from the Alexandria database"}, "values": {"refractive_index_at_long_wavelengths": 3.0, "electronic_permittivity": 9.0, "refractive_index_at_589_nm": 3.49, "refractive_index_at_589_nm_by_polarisation": {"at 23° from c": 3.4, "along b": 3.46, "at 43° from a": 3.62}, "birefringence_at_long_wavelengths": 0.166, "birefringence_at_589_nm": 0.219, "abbe_number": null, "onset_of_direct_absorption_at_1_per_μm_eV": 1.81, "onset_above_band_gap_eV": 0.31, "onset_of_direct_absorption_at_10_per_μm_eV": 1.96, "direct_absorption_at_589_nm_per_μm": 19, "efficiency_of_an_ideal_solar_cell_0.5_μm_thick_by_direct_absorption_percent": 21.4}, "ground_state": {"method": "r²SCAN+U", "program": "dft", "energy_above_hull_meV_per_atom": 6, "magnetic_order": "antiferromagnetic"}, "notes_on_the_results": {"notes": ["Every transition is moved up by 1.05 eV, which makes the least direct gap 1.78 eV, as in HSE06. The band gap in HSE06 is 1.50 eV, and without phonons nothing is absorbed between the two.", "The transition across r²SCAN+U's least direct gap, at the zone-boundary point k = (0.5, 0.5, −0.5), is forbidden or nearly so: its Kane energy 2|p|²/m is under 0.01 eV. No transition at that point up to 3.0 eV higher has a mean Kane energy of 1 eV.", "The polarisations' onsets lie close together: their spread, from where one reaches 1 per μm to where all do, is 0.02 eV.", "Up to 9 eV, the mean ε₂, smoothed, has peaks of 5.7 at 2.1 eV, 9.8 at 4.1 eV, 9.1 at 5.6 eV and 9.9 at 6.9 eV.", "Light of 589 nm lies above the direct gap, so the index there is the real part of a complex one, which we haven't tested and which can change fast with the wavelength. The mean index doesn't rise from 656 nm to 486, where it is 3.81 and 3.11, so it has no Abbe number.", "Sunlight (AM1.5G) offers 28.8 mA/cm² above the band gap of 1.50 eV, of which a film 500 nm thick on a mirror, with no reflection at its front, absorbs 19.4 by direct transitions. With only the radiative loss of a perfect absorber with that gap, a film's efficiency would be 21.4%. That is as uncertain as the absorption near the edge.", "The shift exceeds the gap that it corrects, so the strength of the absorption near the edge is uncertain. Where that absorption is strong, the index is uncertain too, even at long wavelengths. In a magnet one shift for all transitions is crude, and those within an ion's own shell, which colour many such crystals, are missing. If p, d or f levels of Pt form a band edge, spin–orbit coupling mixes them, which can brighten a weak or forbidden transition, though not one that parity forbids."]}, "run_times": {"this_property": ["HSE06 single point with band energies (12 atoms, 64 k-points, bands at 4 k-points, spin-polarised): 33 s on 16 vCPUs (AMD EPYC).", "r²SCAN+U single point with independent-particle optics, 2 runs (12 atoms, 288 k-points, spin-polarised): 41 s (1 k-point for the optics, 36 empty bands) and 5.2 min (50 empty bands) on 16 vCPUs (AMD EPYC).", "Together these used 1.7 vCPU-hours."]}}